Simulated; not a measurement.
{"formula": "Sr3Ag2Au", "space_group": "Cmmm", "property": "Mössbauer parameters", "of": {"nucleus": "197Au"}, "method": {"name": "r²SCAN", "program": "dft", "known_error": "Those of linear gold(I) were 11 to 38% too small, and those of square-planar gold(III) up to 1.9 mm/s off, most of all where the measured one is near zero."}, "notes": ["Spin–orbit coupling is left out, which can move the gradients at and beside Au. In our tests it moved some heavy elements' by next to nothing, and Bi's in Bi₂Se₃ by over half.", "Where the asymmetry is near 1, the signs and Vzz's axis say little.", "The line was fitted to shifts from −1.47 to +2.45 mm/s, so one outside that range may be further off."], "structure": {"cell": {"a": 5.454, "b": 16.394, "c": 3.869}, "sites": [["Sr", "2a", 0, 0, 0], ["Sr", "4i", 0, 0.3385, 0], ["Ag", "4j", 0, 0.1726, 0.5], ["Au", "2c", 0.5, 0, 0.5]], "relaxed_in": "r²SCAN", "starting_structure": "a calculated one from the Alexandria database"}, "values": {"sites": {"Au": {"isomer_shift_mm_per_s": null, "quadrupole_splitting_mm_per_s": -0.35, "Vzz_1e21_V_per_m2": -2.92, "asymmetry": 0.91, "Vzz_axis": "along a"}}}, "ground_state": {"method": "r²SCAN", "program": "dft", "energy_above_hull_meV_per_atom": 61, "magnetic_order": "none"}, "notes_on_the_results": {"notes": ["The parameters are for atoms at rest. Velocities are for the γ ray of 77.3 keV. The splitting has the sign of eQVzz, for the ground level's tabulated quadrupole moment Q of +547 mb (Stone, IAEA, INDC(NDS)-0833, 2021).", "At Au the isomer shift comes out as +6.81 mm/s.", "By Löwdin's projections in the DFT code, Au's d orbitals hold 9.70 electrons, and dxy + dx²−y² − (dxz + dyz)/2 − dz² is 0.00, with z along the axis of Vzz. These counts move charge from anions to cations, so they compare only between sites with like neighbours, and to about 0.03 electron. A positive imbalance makes Vzz more positive, but uneven p orbitals, which aren't counted, often outweigh it.", "The isomer shift is against a source in Pt, from the density at the nucleus by a straight line that is fitted to the measured shifts of 12 sites. It misses those by nearly a fifth of their range, so the shift isn't given as a value."]}, "run_times": {"this_property": ["r²SCAN single point with electric field gradients (6 atoms, 2,304 k-points): 53 s on 4 vCPUs (Intel Xeon).", "r²SCAN single point with electric field gradients on a coarser k-mesh as a check (6 atoms, 1,080 k-points): 30 s on 4 vCPUs (Intel Xeon).", "r²SCAN single point (6 atoms, 486 k-points): 23 s on 4 vCPUs (AMD EPYC).", "Together these used 7.1 vCPU-minutes."]}}